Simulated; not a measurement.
{"formula": "TiNiSn", "space_group": "F-43m", "property": "sound speeds, the Debye temperature, and rough estimates of the thermal conductivity", "method": {"name": "Christoffel's equation for sound, starting from the crystal as relaxed in r²SCAN", "program": "VASP 6.6.1", "run_in": "r²SCAN", "by_quantity": ["Debye temperature, longitudinal speed of sound, transverse speed of sound: r²SCAN, from the elastic constants"], "in_general": "The elastic constants, from strained cells in the ground state's own method, give the speeds and the Debye temperature. Cahill's model gives the conductivity of a glass, and Slack's formula a rough one for the crystal, with no scattering calculated and the anharmonicity guessed from Poisson's ratio. In our test on 51 measured crystals, with r²SCAN's elastic constants, Slack's was typically off by a factor of 2.6, either way. The ground state's own program gives the stresses. Our own scripts fit the elastic constants to them, and apply the published formulas."}, "values": {"longitudinal_sound_speed_of_a_polycrystal_in_km/s": 5.73, "shear_sound_speed_of_a_polycrystal_in_km/s": 3.24, "Debye_mean_of_the_sound_speeds_in_km/s": 3.6, "highest_sound_speed_in_any_direction_in_km/s": 5.82, "lowest_sound_speed_in_any_direction_in_km/s": 3.16, "acoustic_impedance_of_a_polycrystal_in_MRayl": 41.6, "Debye_temperature_from_the_elastic_constants_in_K": 416, "least_lattice_thermal_conductivity_at_300_K_by_Cahill's_model_in_W/(m_K)": 0.9, "lattice_thermal_conductivity_at_300_K_by_Slack's_formula_in_W/(m_K)": 28.5}, "structure": {"cell": {"a": 5.906}, "sites": [["Ti", "4a", 0, 0, 0], ["Ni", "4c", 0.25, 0.25, 0.25], ["Sn", "4b", 0.5, 0.5, 0.5]], "relaxed_in": "r²SCAN", "starting_structure": "a calculated one from the Materials Project"}, "notes_on_the_results": {"notes": ["Sound, from the elastic constants by VASP's r²SCAN: in a polycrystal 5.73 km/s lengthwise and 3.24 in shear, from a bulk modulus of 137 GPa, a shear modulus of 76.2 GPa and a density of 7.26 g/cm³. Its acoustic impedance is 41.6 MRayl.", "The three waves' speeds in km/s are 5.82, 3.16 and 3.16 along a. Over all directions they range from 3.16 to 5.82.", "Debye temperature: 416 K, from a mean speed of 3.60 km/s, which is over the single crystal's directions and weights the slowest waves most.", "Cahill's model gives 0.90 W/(m K) at 300 K for the conductivity that its lattice would have as a glass, which is roughly the least that it could have.", "Slack's formula gives 29 W/(m K) at 300 K, for 3 atoms in the primitive cell and a Grüneisen parameter of 1.57, which is only guessed from Poisson's ratio, 0.27. No scattering of phonons was calculated."]}, "run_times": {"this_calculation": ["The learned potential PET-OMat, finite-difference Hessian to precondition DFT's relaxation, 2 runs (3 atoms): 8 to 9 s each on 4 vCPUs (AMD EPYC).", "VASP, r²SCAN relaxation in a fixed cell for the elastic constants, 2 runs (3 atoms, 1,024 k-points, 2 steps): 2.9 to 3.6 min each on 16 vCPUs.", "Together these used 1.8 vCPU-hours."]}}